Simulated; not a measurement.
{"formula": "AgHgAsS3", "space_group": "Cc", "property": "dielectric response", "method": {"name": "r²SCAN perturbation theory, at 0 K", "program": "dft"}, "notes": ["The indices and the reflectance, at normal incidence, hold well below the gap and above the vibrations, and the polarisability is by Clausius and Mossotti's relation. A single permittivity is a mean over directions, and the single index and the reflectance follow from the mean electronic permittivity. The principal indices are listed lowest first, and the birefringence is their spread.", "Tensors have x along a and y in the plane of a and b, and a Born tensor is that of the atom at its site's listed position, with a row for each direction of the field. An element's sites are numbered in the structure's order.", "The listed frequencies are harmonic, at Γ and transverse, with each degenerate set given once. Stability away from Γ wasn't calculated.", "The static permittivity is for a cell that keeps its shape, so it leaves out any part from a piezoelectric strain.", "The values leave out spin–orbit coupling.", "The remaining notes are on the crystal's structure and ground state.", "r²SCAN puts Cu's and Ag's filled d levels too high, so such a compound's gap is typically 0.6 to 1.1 eV too narrow, and can close."], "values": {"static_permittivity": 20.9, "electronic_permittivity": 8.17, "ionic_permittivity": 12.7, "refractive_index": 2.86, "principal_refractive_indices": [2.702, 2.901, 2.965], "birefringence": 0.262, "reflectance_below_the_gap": 0.232, "electronic_polarisability_Å3_per_formula_unit": 22.9, "static_permittivity_tensor": [[18.3, 0, 2.0], [0, 18.5, 0], [2.0, 0, 25.7]], "electronic_permittivity_tensor": [[7.85, 0, -0.56], [0, 8.79, 0], [-0.56, 0, 7.86]], "born_charges_e": [{"site": "Ag", "mean": 1.11, "tensor": [[1.25, 0.03, 0.07], [0.03, 0.97, 0.08], [0.03, -0.14, 1.1]]}, {"site": "Hg", "mean": 2.59, "tensor": [[2.38, 0.06, -0.16], [-0.42, 2.68, -0.47], [-0.1, 0.04, 2.72]]}, {"site": "As", "mean": 2.04, "tensor": [[2.92, 0.48, -0.11], [-0.27, 2.16, -0.19], [-0.17, -0.79, 1.03]]}, {"site": "S1", "mean": -1.85, "tensor": [[-2.6, 0.23, -0.4], [0.27, -1.63, -0.15], [-0.06, -0.19, -1.34]]}, {"site": "S2", "mean": -1.7, "tensor": [[-1.82, 0.32, 0.28], [0.38, -2.29, -0.27], [0.23, 0.06, -0.99]]}, {"site": "S3", "mean": -2.18, "tensor": [[-2.13, 0.77, 0.31], [0.6, -1.89, -0.35], [0.06, -0.1, -2.53]]}], "infrared_active_frequencies_cm-1": [26, 29, 34, 35, 44, 49, 56, 57, 67, 80, 89, 99, 114, 123, 132, 161, 164, 171, 191, 221, 222, 228, 244, 256, 265, 295, 297, 300, 314, 327, 331, 362, 368], "permittivity_that_each_adds": [4.59, 0.4, 1.13, 0.45, 0.18, 0.43, 0.19, 0.49, 0.34, 0.33, 1.1, 0.55, 0.01, 0.07, 0.03, 0.09, 0.02, 0.59, 0.09, 0.23, 0.04, 0.05, 0.05, 0.21, 0.19, 0.09, 0.06, 0.33, 0.03, 0.19, 0.06, 0.03, 0.04], "other_optical_frequencies_cm-1": [], "highest_polar_longitudinal_frequency_cm-1": 372}, "structure": {"cell": {"a": 6.701, "b": 11.339, "c": 7.848, "beta": 114.13}, "sites": [["Ag", "4a", 0, 0.0195, 0], ["Hg", "4a", 0.0231, 0.3189, 0.5332], ["As", "4a", 0.0278, 0.3528, 0.0485], ["S", "4a", 0.3953, 0.375, 0.1936], ["S", "4a", 0.4268, 0.0093, 0.1742], ["S", "4a", 0.469, 0.2855, 0.7377]], "relaxed_in": "r²SCAN", "starting_structure": "a measured one from the Crystallography Open Database"}, "ground_state": {"method": "r²SCAN", "program": "dft", "energy_above_hull_meV_per_atom": 4, "magnetic_order": "none"}, "notes_on_the_results": {"notes": ["Of the 12.7 that the ions add to the mean permittivity, 4.59 comes from the vibration at 26 cm⁻¹ (kinetic energy 50% Hg and 31% Ag), 1.13 from that at 34 cm⁻¹ (48% Ag and 40% Hg) and 1.10 from that at 89 cm⁻¹ (31% As, 29% Ag, 27% S and 13% Hg). The polar vibrations' mean frequency, weighted by what each adds and taken over inverse squares, is 36 cm⁻¹.", "The lowest optical vibration's kinetic energy is 50% Hg and 31% Ag, and the highest one's 77% S and 22% As."], "on_the_method": {"known_error": "In our tests against measurements, in r²SCAN, electronic permittivities over 5, in transition metals' compounds, were typically 16% too high (12 crystals), and static ones from 20 to 40 were 16% off (20, mostly measured at room temperature)."}}, "run_times": {"this_property": ["r²SCAN DFPT Γ-point phonons, permittivity and Born charges with their ground state (12 atoms, 63 k-points, further k-points of its own for the field's response): 95 s on 16 vCPUs (AMD EPYC).", "r²SCAN DFPT Γ-point phonons with their ground state (12 atoms, 216 k-points): 1.8 min on 16 vCPUs (AMD EPYC).", "Together these used 55 vCPU-minutes."]}}